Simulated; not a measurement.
{"formula": "FePdTeO6", "space_group": "P4_2nm", "property": "surface energy and band edges", "of": {"face": "(1 0 1)", "terminations": ["O, with Pd at 0.08 Å beneath it as cut", "FeO, with O at 0.22 Å beneath it as cut"]}, "method": {"name": "r²SCAN on a slab, with HSE06 for the band edges that are marked so", "program": "dft", "known_error": "Magnets with a gap are untested, and on ten faces of other crystals ionisation energies were on average 0.8 eV too low in r²SCAN and 0.4 eV off in HSE06, and up to 1.7 and 1.1 too low."}, "notes": ["The slab was started in the crystal's magnetic order, and no other was tried at the face.", "The moments are sizes, for each element's outermost atoms, however deep those lie. Each is within a sphere whose radius is about 0.4 of its atom's shortest bond, so a change in that bond at the face changes the value by that alone.", "The cut breaks 8.4 Fe–O (2.03 to 2.05 Å) and 8.4 Pd–O (2.06 to 2.17 Å) bonds per nm², for the two new faces together.", "The slab's two sides differ, so its energy and stress are their means, and any pair of numbers is in the order of the terminations.", "The slab's atoms weren't shaken in DFT, so any distortion that orders the orbitals at the face may have been missed. In our tests with a U on six faces whose ions have a choice of orbitals, shaking lowered two surface energies, by 12 and 23%.", "The slab is bare and stoichiometric. A learned potential (PET-OMat) chose its cut and starting positions, from which r²SCAN relaxed it, with its middle held. A reconstruction may have been missed.", "The values leave out spin–orbit coupling.", "The remaining notes are on the crystal's structure and ground state.", "r²SCAN can choose the wrong magnetic order, or give one to a crystal that really has none."], "caution": "Some of these results are doubtful; see the notes after them.", "values": {"mean_surface_energy_J_per_m2": 1.13, "ionisation_energy_eV": [6.15, 5.86], "electron_affinity_eV": [5.71, 5.42], "ionisation_energy_hse06_eV": [6.51, 6.61], "electron_affinity_hse06_eV": [4.8, 4.9], "mean_tensile_surface_stress_averaged_over_directions_N_per_m": -0.6, "outer_atoms_move_out_from_slab_middle_A": [{"O": -0.12}, {"Fe": -0.29, "O": -0.03}], "moment_within_spheres_of_topmost_atoms_μB": [{"Pd": 0.39, "Fe": 3.76}, {"Pd": 0.51, "Fe": 3.57}], "their_moment_within_spheres_in_the_crystal_μB": [{"Pd": 0.48, "Fe": 3.8}, {"Pd": 0.48, "Fe": 3.8}]}, "structure": {"cell": {"a": 4.655, "c": 9.251}, "sites": [["Fe", "2a", 0, 0, 0], ["Pd", "2a", 0, 0, 0.3308], ["Te", "2a", 0, 0, 0.6652], ["O", "4c", 0.1864, 0.1864, 0.827], ["O", "4c", 0.1948, 0.1948, 0.5069], ["O", "4c", 0.2038, 0.2038, 0.1578]], "relaxed_in": "r²SCAN", "starting_structure": "a calculated one from the Alexandria database", "slab": {"atoms": 180, "thickness_A": 21.0, "surface_cell": {"a": 9.31, "b": 10.25, "gamma": 90.0}}}, "ground_state": {"method": "r²SCAN", "program": "dft", "energy_above_hull_meV_per_atom": 19, "magnetic_order": "antiferromagnetic", "kind_of_order_is_decided_in_this_method": false}, "notes_on_the_results": {"notes": ["HSE06 changes the step in potential across the face by 0.5 eV, far more than usual, so its band edges are less sure.", "In r²SCAN+U (U = 2.5 eV on Fe) the crystal has a gap of 0.19 eV. Here it's relaxed and cut without the U, which our slabs keep only for closed shells, or for magnets with a clear gap. The slab's d or f electrons may still have settled in other orbitals than the crystal's, which isn't checked directly.", "Another cut of this face gives 1.14 J/m², as the mean of its two sides.", "The remaining notes are on the crystal's structure and ground state.", "In its magnetic order, a distortion strains the crystal by up to 1.3% and shifts atoms by up to 0.09 Å, which is averaged out in the structure that is given.", "Without a U, the gap in r²SCAN of a compound with moments on an open d shell can be several times too narrow."]}, "run_times": {"this_property": ["The learned potential PET-OMat, first guess at the structure, which DFT may not use (36 atoms): 10 s on 4 vCPUs (Intel Xeon).", "The learned potential PET-OMat, screening and relaxations of candidate slabs, 5 runs: from 9 s (at most 96 atoms) to 9.7 min (at most 200 atoms, 8 faces) on 16 vCPUs, summing to 18 min.", "r²SCAN single point, 21 runs (spin-polarised): from 32 s (36 atoms, 112 k-points) to 9.6 min (216 atoms, 12 k-points, cell with vacuum) on 16 vCPUs, summing to 79 min.", "r²SCAN single point, 5 runs (216 atoms, spin-polarised, cell with vacuum): from 16 min (12 k-points) to 68 min (30 k-points) on 32 vCPUs (Intel Xeon), summing to 2.9 h.", "r²SCAN relaxation in a fixed cell, 12 runs (spin-polarised, cell with vacuum): from 3.2 min (108 atoms, 9 k-points, 6 steps) to 15 min (216 atoms, 6 k-points, 9 steps) on 16 vCPUs, summing to 94 min.", "r²SCAN relaxation in a fixed cell, 2 runs (216 atoms, 12 k-points, spin-polarised, cell with vacuum): 13 min (6 steps) and 41 min (12 steps) on 32 vCPUs.", "r²SCAN single point with band energies, 2 runs (216 atoms, 30 k-points, bands at 14 k-points, spin-polarised, cell with vacuum): 18 to 62 min each on 32 vCPUs.", "r²SCAN single point with band energies, 6 runs (spin-polarised): from 16 s (36 atoms, 48 k-points, bands at 1 k-point) to 23 min (180 atoms, 12 k-points, bands at 12 k-points, cell with vacuum) on 16 vCPUs, summing to 61 min.", "HSE06 single point with band energies (36 atoms, 20 k-points, bands at 4 k-points, spin-polarised): 79 s on 16 vCPUs (AMD EPYC).", "HSE06 single point, 4 runs (spin-polarised, cell with vacuum): from 7.8 min (72 atoms, 8 k-points) to 18 min (108 atoms, 4 k-points) on 16 vCPUs, summing to 50 min.", "Together these used 246 vCPU-hours.", "These runs were for 6 cuts of its faces together."]}}